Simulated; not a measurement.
{"formula": "Sc5RuZn4", "space_group": "P4/mmm", "property": "Mössbauer parameters", "of": {"nucleus": "99Ru"}, "method": {"name": "r²SCAN", "program": "dft", "known_error": "In our tests its isomer shifts missed 11 measured ones by 0.06 mm/s on average, of a range of 1.9."}, "notes": ["The parameters are for atoms at rest. Velocities are for the γ ray of 89.4 keV. The coupling is eQVzz, for the excited level's tabulated quadrupole moment Q of +231 mb (Stone, IAEA, INDC(NDS)-0833, 2021).", "The isomer shift is against Ru metal, from the density at the nucleus by a straight line that is fitted to the measured shifts of 11 sites. Four of those are complex ions, which we calculated in salts of our own choice. We haven't compared this nucleus's calculated couplings with measured ones."], "structure": {"cell": {"a": 3.298, "c": 16.595}, "sites": [["Sc", "1a", 0, 0, 0], ["Sc", "2g", 0, 0, 0.2033], ["Sc", "2g", 0, 0, 0.4093], ["Ru", "1d", 0.5, 0.5, 0.5], ["Zn", "2h", 0.5, 0.5, 0.1007], ["Zn", "2h", 0.5, 0.5, 0.3051]], "relaxed_in": "r²SCAN", "starting_structure": "a calculated one from the Open Quantum Materials Database"}, "values": {"sites": {"Ru": {"isomer_shift_mm_per_s": -0.05, "quadrupole_coupling_mm_per_s": 0.4, "Vzz_1e21_V_per_m2": 5.18, "asymmetry": 0, "Vzz_axis": "along c"}}}, "ground_state": {"method": "r²SCAN", "program": "dft", "energy_above_hull_meV_per_atom": 3, "magnetic_order": "none"}, "notes_on_the_results": {"notes": ["By Löwdin's projections, Ru's d orbitals hold 7.59 electrons, and dxy + dx²−y² − (dxz + dyz)/2 − dz² is −0.06, with z along the axis of Vzz. These counts move charge from anions to cations, so they compare only between sites with like neighbours, and to about 0.03 electron. A positive imbalance makes Vzz more positive, but uneven p orbitals, which aren't counted, often outweigh it."]}, "run_times": {"this_property": ["r²SCAN single point with electric field gradients (10 atoms, 2,166 k-points): 18 s on 16 vCPUs (AMD EPYC).", "r²SCAN single point with electric field gradients (10 atoms, 1,024 k-points): 37 s on 4 vCPUs (AMD EPYC).", "r²SCAN single point (10 atoms, 484 k-points): 27 s on 4 vCPUs (AMD EPYC).", "Together these used 9.1 vCPU-minutes."]}}